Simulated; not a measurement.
{"title": "A matched pair for the selective deposition of Mo: MoO₂(acac)₂, with no inhibitor, on W(110) and on Si₃N₄", "precursor": "MoO₂(acac)₂ [bis(acetylacetonato)dioxomolybdenum]", "co-reactant": "H₂ [hydrogen]", "series": ["Selective deposition: MoO₂(acac)₂ [bis(acetylacetonato)dioxomolybdenum], with no inhibitor, on two surfaces. The first is each member in turn, and the second is amorphous Si₃N₄ with 4.3 NH₂ and 4.3 NH per nm²", "Selective deposition: each precursor, with no inhibitor, on two surfaces. The first is bare W(110), and the second is amorphous Si₃N₄ with 4.3 NH₂ and 4.3 NH per nm²"], "method": "Plane-wave PAW DFT, on periodic slabs. Learned potentials quenched any glass and proposed the poses and paths, and r²SCAN+rVV10 refined the lowest, so it gives the structures, bond lengths and charges. The other functionals' energies are single points on those structures, with hybrids only where the slab has a gap. A lower pose or path may exist, and only a few sorts of first reaction were searched.", "known_errors": "Such calculations failed our test of whether they predict a measured selectivity. A kinetic rule, which we fixed beforehand, turned their energies into a call of growth on one surface, on the other, or with no selectivity. It was right for 22 of 50 published cases (44%), where always saying “no selectivity” is right for 25. Of the 25 selective cases it got 6 and had 3 backwards, and it called 9 of the other 25 selective. Where all the functionals agreed it was right for 19 of 38. On 24 further cases it got 11, as does that same guess. This tests the slabs, the energies and that rule together, and says nothing of any one energy's accuracy. The simpler comparisons of rates that are given here weren't tested themselves, and neither they nor the methods' agreement should be read as a forecast of whether or where a film grows. Each surface is one small, ideal patch, which is taken to stay as it is. A rate is that of the most reactive site that was found, however scarce, so a face with few such sites can seem as reactive as one with many. Steps, grain boundaries, dirt, later reactions, the precursor's decomposition in the gas and the growth of nuclei are left out, so a ratio of first steps' rates isn't a film's selectivity. This method's transition states missed our check against measurements: r²SCAN+rVV10 put 18 of 19, mostly of small molecules on silicon and metals, lower against the gas than experiments do, and was off by 0.38 eV on average (76% of their mean size, or 3.7 decades in a rate at 250 °C), and rev-vdW-DF2 by 0.30 eV (59%). A second check judged r²SCAN+rVV10's mean errors by pass marks that we fixed beforehand. Its measurements are mostly of small molecules, and its desorptions mostly of weakly bound ones, near 200 K. The 55 free-energy barriers to desorption from metals were 22% off, mostly too high, which passes, but is no better than guessing one value for all (rev-vdW-DF2 was 30% off, mostly too low, and misses). Without Au and Ag r²SCAN+rVV10's error is 32%, which would miss. The 31 on bare oxides and graphite were 18% off, which passes (rev-vdW-DF2 was 29% off, and misses). The 20 prefactors of desorption were 1.5 decades off, mostly too high, which only just passes, but is no better than guessing one value for all. The 16 free-energy barriers to a first reaction on metals were 26% off, mostly too low, which misses (rev-vdW-DF2 was 26% off, mostly too low, and misses). The 14 free-energy barriers to a layer's decomposition on metals were 51% off, mostly too high, which misses, and is no better than guessing one value for all (rev-vdW-DF2 was 50% off, and misses). The worst was four times too high, in a perfect layer that left its fragments no free site, and 3 more layers gave no value. The 10 chances that a precursor reacts at a collision were 4.2 decades off, too high in 8, which misses, and is no better than guessing one value for all (rev-vdW-DF2 was 4.0 decades off, too high in 8, and misses). About half of those references are our estimates from the dose that saturates a face, whereas the calculation is for its best site. The 12 chances that H₂ or CH₄ reacts at a collision with a metal were 1.6 decades off, too high in 12, which passes (rev-vdW-DF2 was 1.0 decades off, too high in 10, and passes). The 43 full layers' densities were 27% off, which misses. On metals the outcome was right for 42 of 43 molecules that react on heating, and 18 of 27 that leave whole, which misses. Another 5 of its slowest cases hadn't ended. No rate was checked for a precursor of Mo, Ru or Hf, on a native oxide, or for any precursor on a layer. The Si₃N₄ slab isn't in its lowest form. The values here count from the slab as it was prepared, unless they say otherwise.", "definitions": "Energies are electronic ones, in eV, with no zero-point term. A binding energy, a top and a reaction energy count from the surface and the molecule apart, and are negative where they lie lower. A reaction's top is its highest saddle, or what stands in for one, and its products may lie higher still. Its barrier is that top above the whole molecule's bound state, as it's given. No barrier was searched between that state and the gas or a path's start, so the desorption barrier is taken as the binding's size. A reaction's values are those of the site where its path was followed, and its product may lie lower at another. A table of the fastest reaction's rates takes each method's own fastest at each temperature. A star marks what is bound to the surface, and ·H a molecule or ligand that has taken up a hydrogen.", "rates": {"about": "Rates are by transition-state theory, from each named method's energies on r²SCAN+rVV10's structures, with a value for each temperature. The spread is the range of the methods' logarithms. rev-vdW-DF2 and optB88-vdW are close kin, so their agreement shows little. Gases are ideal, with their translation, rigid rotation, symmetry number and spin. Calculated vibrations are r²SCAN+rVV10's harmonic ones, of the whole molecule and of the surface's light atoms that it engages. A small imaginary one counts as real, and any under 50 cm⁻¹ is raised to that. Estimated vibrations come from a rule of ours, which turns a gas's rigid motions into soft vibrations and is fitted to calculated ones, so their prefactors are only typical ones. On 919 calculated states, most of them outside that fit, it misses the free energy's thermal part by 12% on average (about 13-fold in a rate at 280 °C), and by far more with bulky ligands, so it's shifted to match a like calculated state where there is one. Where H₂ meets a precursor's fragment, the estimate for a top or an added product is instead the median of the like calculated ones, which misses those by 7% on average. Every site is taken to cover 0.2 nm², to match the calculated one, to ignore its neighbours and to trap each molecule that strikes it while it's empty. Desorption follows from that by detailed balance. “At once” marks a constant over kT/h, about 10¹³ s⁻¹, where this theory fails and no spread is given. A reaction's rate is how fast an unreacted site is converted for good, if that were its only reaction. A product can fall back until its by-product leaves, or until a further step uses it up, which is assumed to take a second. Only the time that a site spends unreacted is counted, so a rate can exceed that step's. An H atom that splits off an arriving molecule on a metal is assumed not to return. The rate includes the wait for a molecule, so it can't exceed the collisions, and methods that all reach that limit may still differ on the barrier. Tunnelling, other conformers and a weakly bound molecule's free gliding are left out, so the spread isn't the whole error. These are single steps on an ideal face, and not rates of growth.", "celsius": [150, 250, 350], "pressures_Pa": {"precursor": 10, "co-reactant": 100}}, "surfaces": {"W(110)": {"is": "bare W(110)", "work_function_eV": {"r²SCAN+rVV10": 4.99}}, "Si₃N₄": {"is": "amorphous Si₃N₄ with 4.3 NH₂ and 4.3 NH per nm²", "note": "This is one patch of 1.2 nm² of one glass, whose sites differ from each other and from other patches'. Its top has tetrahedra that share an edge, which may be unusually reactive.", "slab's_band_edges_from_the_vacuum_eV": {"r²SCAN+rVV10": {"highest_filled": -4.53, "lowest_empty": -0.76}, "HSE06-D3(BJ)": {"highest_filled": -5.15, "lowest_empty": -0.75}}}}, "precursor_on_the_clean_surfaces": {"W(110)": {"cell": "1.48 nm², 84 atoms before the gas, 3×3 k-points and 540 eV", "doubts": ["Some of these results are doubtful; see the notes after them."], "whole_molecule": {"held_by": "7 bonds between its O and the face's W, 3 bonds between its Mo and the face's W and 4 bonds between its C and the face's W", "shortest_distances_Å": {"its O to the face's W": 2.01, "its Mo to the face's W": 2.82, "its C to the face's W": 2.33}, "its_most_stretched_bond": "Mo–O, by 24%", "bader_charge_of_the_bound_molecule_e": -2.5, "binding_energy_eV": {"r²SCAN+rVV10": -6.31, "rev-vdW-DF2": -5.32, "optB88-vdW": -5.24, "spread": "1.07 eV (17%)"}, "vibrations": "calculated", "desorption": {"log10_prefactor_per_second_at_250_C": 21.8, "log10_rate_constant_per_second": {"r²SCAN+rVV10": [-53.7, -39.2, -29.4], "rev-vdW-DF2": [-41.9, -29.7, -21.5], "optB88-vdW": [-41.0, -28.9, -20.8], "spread": [12.7, 10.3, 8.6]}}}, "fastest_reaction_by_r²SCAN+rVV10_at_250_C": {"equation": "MoO₂(acac)₂ → C₁₀H₁₃MoO₆* + H*, by C–H scission", "sort": "scission of one of its C–H bonds", "lengths_at_its_top_Å": {"C–H, parting": 1.45}, "bader_charge_of_the_gas's_atoms_at_its_end_e": -3.41, "barrier_eV": {"r²SCAN+rVV10": 0.0, "rev-vdW-DF2": -0.1, "optB88-vdW": 0.06, "spread": "0.16 eV"}, "top_eV": {"r²SCAN+rVV10": -6.31, "rev-vdW-DF2": -5.42, "optB88-vdW": -5.18, "spread": "1.13 eV (18%)"}, "reaction_energy_eV": {"r²SCAN+rVV10": -7.36, "rev-vdW-DF2": -6.38, "optB88-vdW": -6.18, "spread": "1.18 eV (16%)"}, "vibrations": "calculated"}, "log10_rate_of_the_fastest_reaction_per_site_per_second": {"r²SCAN+rVV10": [4.2, 4.1, 4.1], "rev-vdW-DF2": [4.2, 4.1, 4.1], "optB88-vdW": [4.2, 4.1, 4.1], "spread": [0.0, 0.0, 0.0]}, "other_reactions": [{"equation": "MoO₂(acac)₂ → MoO(acac)₂* + O*", "doubts": ["Some of these results are doubtful; see the notes after them."], "r²SCAN+rVV10": {"top_eV": -6.26, "reaction_energy_eV": -7.15}, "notes_on_the_results": {"doubts": ["One of its bonds parts where no saddle was located, so its saddle is that of another stage.", "Its saddle is very loose, or another motion's.", "Its reaction energy is that of a lower form of the product, to which no way was calculated."]}}, {"equation": "MoO₂(acac)₂ → MoO₂(acac)* + acac*", "doubts": ["Some of these results are doubtful; see the notes after them."], "r²SCAN+rVV10": {"top_eV": -5.49, "reaction_energy_eV": -6.48}, "notes_on_the_results": {"doubts": ["At 250 °C its product mostly falls back.", "One of its bonds parts where no saddle was located, so its saddle is that of another stage.", "Its reaction energy is that of a lower form of the product, to which no way was calculated."]}}], "notes_on_the_results": {"doubts": ["The bound molecule has a bond far longer than in the gas (Mo–O, by 24%), so it's only loosely called whole."]}}, "Si₃N₄": {"cell": "2.33 nm², 210 atoms before the gas, 1×1 k-points and 540 eV", "doubts": ["Some of these results are doubtful; see the notes after them."], "whole_molecule": {"held_by": "1 hydrogen bond between its O and the face's H", "shortest_distances_Å": {"its O to the face's H": 2.16}, "bader_charge_of_the_bound_molecule_e": -0.04, "binding_energy_eV": {"r²SCAN+rVV10": -1.21, "rev-vdW-DF2": -1.01, "optB88-vdW": -1.36, "HSE06-D3(BJ)": -1.36, "spread": "0.35 eV (29%)"}, "vibrations": "calculated", "desorption": {"log10_prefactor_per_second_at_250_C": 19.5, "log10_rate_constant_per_second": {"r²SCAN+rVV10": [6.3, 8.9, 10.6], "rev-vdW-DF2": [8.6, 10.7, 12.1], "optB88-vdW": [4.5, 7.4, 9.3], "HSE06-D3(BJ)": [4.5, 7.4, 9.3], "spread": [4.1, 3.3, 2.8]}}}, "fastest_reaction_by_r²SCAN+rVV10_at_250_C": {"equation": "N–H* + MoO₂(acac)₂ → N–MoO₂(acac)* + Hacac", "doubts": ["Some of these results are doubtful; see the notes after them."], "sort": "exchange of its acac with the face's N–H", "lengths_at_its_top_Å": {"N–H, parting": 1.5, "H–O, forming": 1.1, "Mo–N, forming": 2.06}, "barrier_eV": {"r²SCAN+rVV10": 0.72, "rev-vdW-DF2": 0.68, "optB88-vdW": 0.71, "HSE06-D3(BJ)": 0.66, "spread": "0.06 eV (8%)"}, "top_eV": {"r²SCAN+rVV10": -0.49, "rev-vdW-DF2": -0.33, "optB88-vdW": -0.65, "HSE06-D3(BJ)": -0.7, "ωB97M-V": -0.49, "spread": "0.37 eV (76%)"}, "reaction_energy_with_the_by_product_in_the_gas_eV": {"r²SCAN+rVV10": -0.03, "rev-vdW-DF2": -0.05, "optB88-vdW": -0.16, "HSE06-D3(BJ)": -0.38, "ωB97M-V": -0.02, "spread": "0.36 eV"}, "the_same_with_the_product_settled_to_a_lower_form_which_the_rates_do_not_use_eV": {"r²SCAN+rVV10": -0.21, "rev-vdW-DF2": -0.21, "optB88-vdW": -0.33, "HSE06-D3(BJ)": -0.59, "ωB97M-V": -0.25, "spread": "0.38 eV (181%)"}, "desorption_barrier_of_the_by_product_eV": {"r²SCAN+rVV10": 0.81, "rev-vdW-DF2": 0.62, "optB88-vdW": 0.84, "HSE06-D3(BJ)": 0.69, "ωB97M-V": 0.86, "spread": "0.24 eV (30%)"}, "vibrations": "calculated", "log10_prefactor_per_second_at_250_C": 12.6, "notes_on_the_results": {"doubts": ["Another proposed path, which might be lower, came to nothing in DFT."]}}, "log10_rate_of_the_fastest_reaction_per_site_per_second": {"r²SCAN+rVV10": [3.0, 1.9, 1.1], "rev-vdW-DF2": [1.2, 0.4, -0.2], "optB88-vdW": [4.0, 3.3, 2.4], "HSE06-D3(BJ)": [4.1, 3.7, 2.8], "spread": [2.9, 3.3, 3.0]}, "other_reactions": [{"equation": "N–H* + MoO₂(acac)₂ → N–MoO(OH)(acac)₂*", "doubts": ["Some of these results are doubtful; see the notes after them."], "r²SCAN+rVV10": {"top_eV": -0.32, "reaction_energy_eV": -0.7}, "notes_on_the_results": {"doubts": ["At 250 °C its product mostly falls back.", "Its reaction energy is that of a lower form of the product, to which no way was calculated."]}}], "notes_on_the_results": {"doubts": ["D3's coefficients for Mo switch near these structures, by a step of about 0.13 eV for each such atom, so HSE06-D3(BJ)'s values are less sure."]}}}, "co_reactant_on_the_clean_surface": {"W(110)": {"cell": "1.13 nm², 64 atoms before the gas, 3×3 k-points and 510 eV", "doubts": ["Some of these results are doubtful; see the notes after them."], "whole_molecule": {"held_by": "2 bonds between its H and the face's W", "shortest_distances_Å": {"its H to the face's W": 1.87}, "its_most_stretched_bond": "H–H, by 21%", "bader_charge_of_the_bound_molecule_e": -0.18, "binding_energy_eV": {"r²SCAN+rVV10": -0.57, "rev-vdW-DF2": -0.42, "optB88-vdW": -0.35, "spread": "0.22 eV (39%)"}, "vibrations": "calculated", "desorption": {"log10_prefactor_per_second_at_250_C": 14.7, "log10_rate_constant_per_second": {"r²SCAN+rVV10": [8.5, 9.7, 10.5], "rev-vdW-DF2": [10.3, 11.1, 11.7], "optB88-vdW": [11.1, 11.8, 12.3], "spread": [2.6, 2.1, 1.8]}}}, "fastest_reaction_by_r²SCAN+rVV10_at_250_C": {"equation": "H₂ → H* + H*", "sort": "scission of its H–H bond", "lengths_at_its_top_Å": {"H–H, parting": 1.04}, "bader_charge_of_the_gas's_atoms_at_its_end_e": -0.98, "barrier_eV": {"r²SCAN+rVV10": 0.03, "rev-vdW-DF2": 0.04, "optB88-vdW": 0.05, "spread": "0.02 eV"}, "top_eV": {"r²SCAN+rVV10": -0.55, "rev-vdW-DF2": -0.38, "optB88-vdW": -0.3, "spread": "0.25 eV (45%)"}, "reaction_energy_eV": {"r²SCAN+rVV10": -1.77, "rev-vdW-DF2": -1.44, "optB88-vdW": -1.34, "spread": "0.43 eV (24%)"}, "vibrations": "calculated"}, "log10_rate_of_the_fastest_reaction_per_site_per_second": {"r²SCAN+rVV10": [6.3, 6.2, 6.2], "rev-vdW-DF2": [6.3, 6.2, 6.1], "optB88-vdW": [6.2, 6.2, 6.1], "spread": [0.1, 0.0, 0.1]}, "notes_on_the_results": {"doubts": ["The bound molecule has a bond far longer than in the gas (H–H, by 21%), so it's only loosely called whole."]}}}, "co_reactant_on_what_the_precursor_leaves_at_250_C": {"Si₃N₄": {"the_fragment": "It's the product of N–H* + MoO₂(acac)₂ → N–MoO₂(acac)* + Hacac. The fragment is taken as given. By r²SCAN+rVV10 at 250 °C and 10 Pa it forms at 10^1.9 s⁻¹ for each site. That first reaction has doubts of its own. An atom that is called the face's may be the fragment's.", "cell": "2.33 nm², 226 atoms before the gas, 1×1 k-points and 540 eV", "whole_molecule": {"held_by": "no bond or hydrogen bond, going by distances", "shortest_distances_Å": {"its H to the face's N": 2.73}, "bader_charge_of_the_bound_molecule_e": -0.01, "binding_energy_eV": {"r²SCAN+rVV10": -0.07, "rev-vdW-DF2": -0.06, "optB88-vdW": -0.09, "HSE06-D3(BJ)": -0.08, "ωB97M-V": -0.08, "spread": "0.03 eV"}, "vibrations": "calculated", "desorption": {"log10_rate_constant_per_second": {"r²SCAN+rVV10": ["at once", "at once", "at once"], "rev-vdW-DF2": ["at once", "at once", "at once"], "optB88-vdW": ["at once", "at once", "at once"], "HSE06-D3(BJ)": ["at once", "at once", "at once"], "ωB97M-V": ["at once", "at once", "at once"]}}}, "fastest_reaction_by_r²SCAN+rVV10_at_250_C": {"equation": "MoO₂(acac)* + H₂ → MoHO₂* + Hacac", "sort": "transfer of its hydrogen to the fragment's acac", "lengths_at_its_top_Å": {"H–H, parting": 0.94, "H–O, forming": 1.29, "Mo–H, forming": 1.92}, "barrier_eV": {"r²SCAN+rVV10": 1.35, "rev-vdW-DF2": 1.3, "optB88-vdW": 1.36, "HSE06-D3(BJ)": 1.35, "ωB97M-V": 1.52, "spread": "0.22 eV (16%)"}, "top_eV": {"r²SCAN+rVV10": 1.28, "rev-vdW-DF2": 1.24, "optB88-vdW": 1.28, "HSE06-D3(BJ)": 1.27, "ωB97M-V": 1.44, "spread": "0.20 eV (16%)"}, "reaction_energy_with_the_by_product_in_the_gas_eV": {"r²SCAN+rVV10": 1.28, "rev-vdW-DF2": 1.13, "optB88-vdW": 1.38, "HSE06-D3(BJ)": 1.12, "ωB97M-V": 1.2, "spread": "0.26 eV (20%)"}, "desorption_barrier_of_the_by_product_eV": {"r²SCAN+rVV10": 0.21, "rev-vdW-DF2": 0.07, "optB88-vdW": 0.29, "HSE06-D3(BJ)": 0.15, "ωB97M-V": 0.17, "spread": "0.22 eV (105%)"}, "vibrations": "calculated", "log10_prefactor_per_second_at_250_C": 10.8}, "log10_rate_of_the_fastest_reaction_per_site_per_second": {"r²SCAN+rVV10": [-12.2, -9.2, -7.2], "rev-vdW-DF2": [-11.8, -8.9, -6.9], "optB88-vdW": [-12.2, -9.2, -7.2], "HSE06-D3(BJ)": [-12.1, -9.1, -7.1], "ωB97M-V": [-14.2, -10.8, -8.5], "spread": [2.4, 1.9, 1.6]}, "other_reactions": [{"equation": "MoO₂(acac)* + H₂ → MoHO(OH)(acac)*", "r²SCAN+rVV10": {"top_eV": 1.42, "reaction_energy_eV": 0.31}, "notes_on_the_results": {"doubts": ["At 250 °C its product mostly falls back."]}}]}}, "comparison": {"about": "These are calculated steps on ideal slabs, and no forecast of whether or where a film grows, even where the methods agree. A rule that we built on such steps called 22 of 50 published cases of selective deposition rightly (44%), where always saying “no selectivity” gets 25. What follows comes from the same states as the rates above. The precursor's uptake is how often an empty site gains it for at least a second. Where the bound molecule stays that long, every collision is assumed to count, less any that a calculated saddle before that state turns back. Otherwise it's the collisions times the chance of its likeliest reaction that leaves its central atom there. It has a range where a product can fall back or carry that atom off, or where the whole molecule, if it ignored its neighbours, would fill most sites but leaves within a second, as the further step that uses that state up takes a second or no time. Where r²SCAN+rVV10 has a by-product leave within that second, its calculated exit is the further step, and gives no range.", "log10_of_the_precursor's_uptake_on_W(110)_over_that_on_Si₃N₄": {"r²SCAN+rVV10": [1.2, 2.2, 3.0], "rev-vdW-DF2": [3.0, 3.8, 4.2], "optB88-vdW": [0.1, 0.8, 1.7], "spread": [2.9, 3.0, 2.5]}, "at_250_C": "By r²SCAN+rVV10, on W(110) the precursor binds by 6.3 eV and stays, and is assumed to be taken up at every collision, which is an upper limit, as any barrier on its way in is left out. On W(110) its bound state already has a bond far longer than in the gas, and so is partly reacted. On Si₃N₄ the precursor is taken up by reacting (N–H* + MoO₂(acac)₂ → N–MoO₂(acac)* + Hacac), at about 10^2 s⁻¹. On Si₃N₄ that reaction may have an easier way than the one that is given, so the rate may be too low. Its calculated uptake is at least tenfold faster on W(110) by r²SCAN+rVV10 and rev-vdW-DF2, but within tenfold on the two by optB88-vdW. It's over 1 s⁻¹ on both by all 3 methods."}, "run_times": {"about": "Measured hours of all the calculations that this pair draws on, most of which other records share. A card is a GPU.", "programs": ["dft", "dft", "PET-MAD-S 1.6.0", "dft-python", "simple-dftd3 1.7"], "r²SCAN+rVV10": {"core_hours": 3118.03}, "rev-vdW-DF2": {"core_hours": 164.19}, "optB88-vdW": {"core_hours": 200.77}, "HSE06-D3(BJ)": {"core_hours": 60.22, "card_hours": 0.01}, "ωB97M-V": {"core_hours": 353.61, "card_hours": 0.01}, "searches, and other runs": {"core_hours": 572.45, "card_hours": 0.25}}}